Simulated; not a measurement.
{"series": "Core levels of the products of the adsorption of SiCl2 on hydroxylated SiO₂", "what_changes": "its form and face", "about": "These values are gathered from the members' own records, and the series may have further members that aren't given here. A pair of members is compared in the methods that have both. The methods disagree on it if two put it in opposite orders, each by more than any stated margin, and it's otherwise too close to tell if one is within that margin. Signs are counted likewise. A percentage is null where the mean size is within the margin. Agreement between methods doesn't show that they're right.", "quantities": [{"quantity": "Si 2p3/2 binding energy from the clean face's vacuum level, in eV", "methods_and_checks": ["Plane-wave PAW DFT in VASP 6.6.1, as the difference of total energies with and without a core hole, corrected on a surface for the hole's periodic images. Each functional takes the same structure, which r²SCAN+rVV10 in our DFT code relaxed, mostly from a learned potential's proposal. Each element's binding energies are tied to one measured line, so the functionals' agreement on their size shows little, and it's their changes between members that test them. The runs have a frozen core, and on our test molecules r²SCAN's 2p shifts of Al, Si, P and S were on average 6 to 7% larger than all-electron PySCF's, by up to 0.6 eV, and some metals' were off by as large a share or more. A small shift whose initial- and final-state parts nearly cancel can be off by a larger one. A member with unlike atoms of an element gives the sort that its note names. Unless the quantity names an element, that atom can be of another element from one member to the next, as the one that binds comes first. Outside metals each face has its own zero, its vacuum level, so a change of binding energy between faces includes that of their potentials, and spectra wouldn't show it as it stands. Members can differ in their site and coverage, and their own records have the known errors."], "members": [{"member": "α-cristobalite SiO₂(101) with 4.9 single silanols per nm²", "note": "2p3/2 of Si in Cl2Si, bonded to 2 Cl, and to O and Si of the surface; its sort is unchecked against measurements", "r²SCAN": 108.13, "HSE06": 108.25, "PBEsol": 108.01}, {"member": "amorphous SiO₂ with 4.1 OH per nm²", "note": "2p3/2 of Si in Cl2Si, bonded to 2 Cl, and to O and Si of the surface; its sort is unchecked against measurements", "r²SCAN": 108.46, "HSE06": 108.57, "PBEsol": 108.3}], "agreement": {"margin": 0.1, "all methods": {"on_each_member's_sign": {"agree": 2, "disagree": 0}, "on_each_pair's_order": {"agree": 1, "disagree": 0}}, "HSE06 against r²SCAN": {"on_each_member's_sign": {"agree": 2, "disagree": 0}, "on_each_pair's_order": {"agree": 1, "disagree": 0}, "mean_difference": 0.115, "mean_absolute_difference_as_percent_of_the_mean_size": 0.1, "mean_absolute_difference_in_changes_between_members_as_percent_of_their_mean_size": 3.0}, "PBEsol against r²SCAN": {"on_each_member's_sign": {"agree": 2, "disagree": 0}, "on_each_pair's_order": {"agree": 1, "disagree": 0}, "mean_difference": -0.14, "mean_absolute_difference_as_percent_of_the_mean_size": 0.1, "mean_absolute_difference_in_changes_between_members_as_percent_of_their_mean_size": 12.1}}}, {"quantity": "shift from free SiCl2's Si bonded to 2 Cl, in eV", "methods_and_checks": ["Plane-wave PAW DFT in VASP 6.6.1, as the difference of total energies with and without a core hole, corrected on a surface for the hole's periodic images. Each functional takes the same structure, which r²SCAN+rVV10 in our DFT code relaxed, mostly from a learned potential's proposal. Each element's binding energies are tied to one measured line, so the functionals' agreement on their size shows little, and it's their changes between members that test them. The runs have a frozen core, and on our test molecules r²SCAN's 2p shifts of Al, Si, P and S were on average 6 to 7% larger than all-electron PySCF's, by up to 0.6 eV, and some metals' were off by as large a share or more. A small shift whose initial- and final-state parts nearly cancel can be off by a larger one. A member with unlike atoms of an element gives the sort that its note names. Unless the quantity names an element, that atom can be of another element from one member to the next, as the one that binds comes first. Outside metals each face has its own zero, its vacuum level, so a change of binding energy between faces includes that of their potentials, and spectra wouldn't show it as it stands. Members can differ in their site and coverage, and their own records have the known errors."], "members": [{"member": "α-cristobalite SiO₂(101) with 4.9 single silanols per nm²", "note": "2p3/2 of Si in Cl2Si, bonded to 2 Cl, and to O and Si of the surface; counted from free SiCl2's Si bonded to 2 Cl; its sort is unchecked against measurements", "r²SCAN": -1.09, "HSE06": -1.18, "PBEsol": -1.22}, {"member": "amorphous SiO₂ with 4.1 OH per nm²", "note": "2p3/2 of Si in Cl2Si, bonded to 2 Cl, and to O and Si of the surface; counted from free SiCl2's Si bonded to 2 Cl; its sort is unchecked against measurements", "r²SCAN": -0.77, "HSE06": -0.86, "PBEsol": -0.93}], "agreement": {"margin": 0.1, "all methods": {"on_each_member's_sign": {"agree": 2, "disagree": 0}, "on_each_pair's_order": {"agree": 1, "disagree": 0}}, "HSE06 against r²SCAN": {"on_each_member's_sign": {"agree": 2, "disagree": 0}, "on_each_pair's_order": {"agree": 1, "disagree": 0}, "mean_difference": -0.09, "mean_absolute_difference_as_percent_of_the_mean_size": 9.7, "mean_absolute_difference_in_changes_between_members_as_percent_of_their_mean_size": 0.0}, "PBEsol against r²SCAN": {"on_each_member's_sign": {"agree": 2, "disagree": 0}, "on_each_pair's_order": {"agree": 1, "disagree": 0}, "mean_difference": -0.145, "mean_absolute_difference_as_percent_of_the_mean_size": 15.6, "mean_absolute_difference_in_changes_between_members_as_percent_of_their_mean_size": 9.4}}}, {"quantity": "Cl 2p3/2 binding energy from the clean face's vacuum level, in eV", "methods_and_checks": ["Plane-wave PAW DFT in VASP 6.6.1, as the difference of total energies with and without a core hole, corrected on a surface for the hole's periodic images. Each functional takes the same structure, which r²SCAN+rVV10 in our DFT code relaxed, mostly from a learned potential's proposal. Each element's binding energies are tied to one measured line, so the functionals' agreement on their size shows little, and it's their changes between members that test them. The runs have a frozen core, and on our test molecules r²SCAN's 2p shifts of Al, Si, P and S were on average 6 to 7% larger than all-electron PySCF's, by up to 0.6 eV, and some metals' were off by as large a share or more. A small shift whose initial- and final-state parts nearly cancel can be off by a larger one. A member with unlike atoms of an element gives the sort that its note names. Unless the quantity names an element, that atom can be of another element from one member to the next, as the one that binds comes first. Outside metals each face has its own zero, its vacuum level, so a change of binding energy between faces includes that of their potentials, and spectra wouldn't show it as it stands. Members can differ in their site and coverage, and their own records have the known errors."], "members": [{"member": "α-cristobalite SiO₂(101) with 4.9 single silanols per nm²", "note": "2p3/2 of Cl in Cl2Si, bonded to Si; its sort is unchecked against measurements", "r²SCAN": 205.56, "HSE06": 205.57, "PBEsol": 205.52}, {"member": "amorphous SiO₂ with 4.1 OH per nm²", "note": "2p3/2 of Cl in Cl2Si, bonded to Si; its sort is unchecked against measurements", "r²SCAN": 205.53, "HSE06": 205.52, "PBEsol": 205.47}], "agreement": {"margin": 0.1, "all methods": {"on_each_member's_sign": {"agree": 2, "disagree": 0}, "on_each_pair's_order": {"agree": 0, "disagree": 0, "too_close_to_tell": 1}}, "HSE06 against r²SCAN": {"on_each_member's_sign": {"agree": 2, "disagree": 0}, "on_each_pair's_order": {"agree": 0, "disagree": 0, "too_close_to_tell": 1}, "mean_difference": 0.0, "mean_absolute_difference_as_percent_of_the_mean_size": 0.0, "mean_absolute_difference_in_changes_between_members_as_percent_of_their_mean_size": null}, "PBEsol against r²SCAN": {"on_each_member's_sign": {"agree": 2, "disagree": 0}, "on_each_pair's_order": {"agree": 0, "disagree": 0, "too_close_to_tell": 1}, "mean_difference": -0.05, "mean_absolute_difference_as_percent_of_the_mean_size": 0.0, "mean_absolute_difference_in_changes_between_members_as_percent_of_their_mean_size": null}}}, {"quantity": "shift from free SiCl2's Cl bonded to Si, in eV", "methods_and_checks": ["Plane-wave PAW DFT in VASP 6.6.1, as the difference of total energies with and without a core hole, corrected on a surface for the hole's periodic images. Each functional takes the same structure, which r²SCAN+rVV10 in our DFT code relaxed, mostly from a learned potential's proposal. Each element's binding energies are tied to one measured line, so the functionals' agreement on their size shows little, and it's their changes between members that test them. The runs have a frozen core, and on our test molecules r²SCAN's 2p shifts of Al, Si, P and S were on average 6 to 7% larger than all-electron PySCF's, by up to 0.6 eV, and some metals' were off by as large a share or more. A small shift whose initial- and final-state parts nearly cancel can be off by a larger one. A member with unlike atoms of an element gives the sort that its note names. Unless the quantity names an element, that atom can be of another element from one member to the next, as the one that binds comes first. Outside metals each face has its own zero, its vacuum level, so a change of binding energy between faces includes that of their potentials, and spectra wouldn't show it as it stands. Members can differ in their site and coverage, and their own records have the known errors."], "members": [{"member": "α-cristobalite SiO₂(101) with 4.9 single silanols per nm²", "note": "2p3/2 of Cl in Cl2Si, bonded to Si; counted from free SiCl2's Cl bonded to Si; its sort is unchecked against measurements", "r²SCAN": -0.57, "HSE06": -0.52, "PBEsol": -0.63}, {"member": "amorphous SiO₂ with 4.1 OH per nm²", "note": "2p3/2 of Cl in Cl2Si, bonded to Si; counted from free SiCl2's Cl bonded to Si; its sort is unchecked against measurements", "r²SCAN": -0.61, "HSE06": -0.58, "PBEsol": -0.68}], "agreement": {"margin": 0.1, "all methods": {"on_each_member's_sign": {"agree": 2, "disagree": 0}, "on_each_pair's_order": {"agree": 0, "disagree": 0, "too_close_to_tell": 1}}, "HSE06 against r²SCAN": {"on_each_member's_sign": {"agree": 2, "disagree": 0}, "on_each_pair's_order": {"agree": 0, "disagree": 0, "too_close_to_tell": 1}, "mean_difference": 0.04, "mean_absolute_difference_as_percent_of_the_mean_size": 6.8, "mean_absolute_difference_in_changes_between_members_as_percent_of_their_mean_size": null}, "PBEsol against r²SCAN": {"on_each_member's_sign": {"agree": 2, "disagree": 0}, "on_each_pair's_order": {"agree": 0, "disagree": 0, "too_close_to_tell": 1}, "mean_difference": -0.065, "mean_absolute_difference_as_percent_of_the_mean_size": 11.0, "mean_absolute_difference_in_changes_between_members_as_percent_of_their_mean_size": null}}}, {"quantity": "shift from the substrate's own line, of a surface atom that the species has changed, in eV", "methods_and_checks": ["Plane-wave PAW DFT in VASP 6.6.1, as the difference of total energies with and without a core hole, corrected on a surface for the hole's periodic images. Each functional takes the same structure, which r²SCAN+rVV10 in our DFT code relaxed, mostly from a learned potential's proposal. Each element's binding energies are tied to one measured line, so the functionals' agreement on their size shows little, and it's their changes between members that test them. The runs have a frozen core, and on our test molecules r²SCAN's 2p shifts of Al, Si, P and S were on average 6 to 7% larger than all-electron PySCF's, by up to 0.6 eV, and some metals' were off by as large a share or more. A small shift whose initial- and final-state parts nearly cancel can be off by a larger one. A member with unlike atoms of an element gives the sort that its note names. Unless the quantity names an element, that atom can be of another element from one member to the next, as the one that binds comes first. Outside metals each face has its own zero, its vacuum level, so a change of binding energy between faces includes that of their potentials, and spectra wouldn't show it as it stands. Members can differ in their site and coverage, and their own records have the known errors."], "members": [{"member": "α-cristobalite SiO₂(101) with 4.9 single silanols per nm²", "note": "2p3/2 of surface Si bonded to 3 O, and to Si of the species; its sort is unchecked against measurements", "r²SCAN": -0.76, "HSE06": -0.71, "PBEsol": -0.67}, {"member": "amorphous SiO₂ with 4.1 OH per nm²", "note": "2p3/2 of surface Si bonded to 3 O, and to Si of the species; its sort is unchecked against measurements", "r²SCAN": -0.63, "HSE06": -0.58, "PBEsol": -0.52}], "agreement": {"margin": 0.1, "all methods": {"on_each_member's_sign": {"agree": 2, "disagree": 0}, "on_each_pair's_order": {"agree": 1, "disagree": 0}}, "HSE06 against r²SCAN": {"on_each_member's_sign": {"agree": 2, "disagree": 0}, "on_each_pair's_order": {"agree": 1, "disagree": 0}, "mean_difference": 0.05, "mean_absolute_difference_as_percent_of_the_mean_size": 7.2, "mean_absolute_difference_in_changes_between_members_as_percent_of_their_mean_size": 0.0}, "PBEsol against r²SCAN": {"on_each_member's_sign": {"agree": 2, "disagree": 0}, "on_each_pair's_order": {"agree": 1, "disagree": 0}, "mean_difference": 0.1, "mean_absolute_difference_as_percent_of_the_mean_size": 14.4, "mean_absolute_difference_in_changes_between_members_as_percent_of_their_mean_size": 15.4}}}]}